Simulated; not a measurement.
{"formula": "Sc3ZnC", "space_group": "Pm-3m", "property": "Bader charges", "method": {"name": "r²SCAN, with Bader's analysis of the density", "program": "our DFT code", "known_error": "In our tests on over 100 crystals, our DFT code's and VASP's mean charges of an element differed by 0.01 e in the median, and by about 0.3 e at most, in perchlorates, where our DFT code's match a calculation with all the electrons."}, "notes": ["A Bader charge is not an oxidation state: in a salt it's usually smaller, and in an alloy it also counts how the atoms share the space.", "Our own script averages the atoms' charges, and gives any maximum of the density on a bond between two like atoms of a non-metal or metalloid to those atoms.", "Electrons between the atoms, as in an electride, count as an atom's unless the density has a maximum there."], "caution": "The crystal's structure or ground state is in some doubt; see the notes after the results.", "structure": {"cell": {"a": 4.493}, "sites": [["Sc", "3c", 0, 0.5, 0.5], ["Zn", "1a", 0, 0, 0], ["C", "1b", 0.5, 0.5, 0.5]], "relaxed_in": "r²SCAN", "starting_structure": "a calculated one from the Open Quantum Materials Database"}, "values": {"mean_charges_e": {"Sc": 1.53, "Zn": -2.16, "C": -2.41}, "mean_basin_volumes_Å3": {"Sc": 12.3, "Zn": 35.6, "C": 18.1}}, "ground_state": {"method": "r²SCAN", "program": "our DFT code", "energy_above_hull_meV_per_atom": 9, "magnetic_order": "ferromagnetic"}, "notes_on_the_results": {"notes": ["The remaining notes are on the crystal's structure and ground state.", "The crystal lies 9 meV per atom above another structure of this formula, one from OQMD in space group Imma.", "DFT often gives a metal weak moments that the real one lacks, so this one's may not be real."]}, "run_times": {"this_property": ["Our DFT code, r²SCAN single point with Bader charges (5 atoms, 11×11×11 k-mesh, spin-polarised): 20 s on 4 vCPUs (AMD EPYC)."]}}